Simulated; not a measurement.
{"formula": "SrTi4O8", "space_group": "P-1", "property": "vacancy", "of": {"defect": "Sr vacancy", "charge": 0}, "method": {"name": "r²SCAN+U (U = 1.4 eV on Ti) supercell, relaxed in a fixed cell", "program": "dft", "known_error": ""}, "notes": ["It is in an antiferromagnetic supercell of 104 atoms that repeats every 12.0 Å.", "In the compound the chemical potential of Sr is at most its element's, and wherever it is lower, the vacancy costs less by as much.", "Only the neutral defect was calculated, though in a crystal with a gap a charged one may cost less.", "The remaining notes are on the crystal's structure and ground state.", "r²SCAN+U can choose the wrong magnetic order, or give one to a crystal that really has none.", "A U can give moments to a compound with one d electron that really has none, as it does the metal SrVO₃, and VO₂, whose ions really pair.", "With a U, an order of the d orbitals can distort a crystal far more than it really does."], "structure": {"cell": {"a": 6.006, "b": 6.022, "c": 6.625, "alpha": 63.21, "beta": 78.73, "gamma": 60.62}, "sites": [["Sr", "1a", 0, 0, 0], ["Ti", "2i", 0.0101, 0.7191, 0.553], ["Ti", "2i", 0.4984, 0.2485, 0.5053], ["O", "2i", 0.155, 0.3245, 0.6807], ["O", "2i", 0.1575, 0.8432, 0.6777], ["O", "2i", 0.3058, 0.6842, 0.342], ["O", "2i", 0.319, 0.1868, 0.328]], "relaxed_in": "r²SCAN+U (U = 1.4 eV on Ti)", "starting_structure": "a calculated one from the Alexandria database"}, "values": {"formation_energy_with_its_atom_put_in_its_element_eV": 4.49, "element_as": "fcc Sr (space group Fm-3m, ferromagnetic in r²SCAN, unlike the real metal; the moments lower that metal by about 8 meV per Sr atom)", "change_of_net_moment_muB": 0.0}, "ground_state": {"method": "r²SCAN+U", "program": "dft", "energy_above_hull_meV_per_atom": 78, "magnetic_order": "antiferromagnetic"}, "notes_on_the_results": {"notes": ["Relaxing moves the nearest atoms: 6 O by 0.01 to 0.14 Å outwards.", "The crystal's gap in r²SCAN+U is 0.85 eV, and the vacancy leaves no level deep in it, and no free electrons or holes.", "If Sr's charge in the crystal is +2, as was assumed, its vacancy leaves two holes. A U can hold them on single atoms, so relaxations were started with them on chosen atoms, and with none chosen. In the lowest, they go mainly to 2 Ti at 4.2 Å from the empty site. The moment within those atoms' spheres is 0.0 μB, against 0.6 in the crystal. Of the three starts, one ended in that state. The start on 2 Ti at 4.1 Å ended with them on 2 Ti at 4.1 Å, 0.10 eV higher. The start on 1 Ti at 4.1 Å and 1 Ti at 6.0 Å ended with them on 1 Ti at 4.1 Å and 1 Ti at 6.0 Å, 0.17 eV higher. No start put a lone hole on a single anion. Other placements may be lower.", "A learned potential (PET-OMat) gave DFT its first guess, and found no other low minimum by pushing the atoms around this vacancy. Two further starting structures for DFT had a new bond between two of the vacancy's anions. Those gave no clearly lower form. Also relaxed: the same site from a starting structure with bonded anions, 0.07 eV higher (its largest move is Ti's 0.32 Å).", "The remaining notes are on the crystal's structure and ground state.", "The crystal's relaxation began in space group C2/m with 13 atoms in the primitive cell, and didn't keep that symmetry.", "Against the structure on which the magnetic orders were first compared, the lowest one's relaxation shifts atoms by up to 0.07 Å."]}, "run_times": {"this_property": ["The learned potential PET-OMat, relaxations of a supercell with a vacancy (103 atoms, 1 defect position): 67 s on 16 vCPUs (AMD EPYC).", "r²SCAN+U relaxation in a fixed cell, 10 runs (8 k-points, spin-polarised): from 4.7 min (104 atoms, 7 steps) to 20 min (103 atoms, 22 steps) on 16 vCPUs (AMD EPYC), summing to 95 min.", "r²SCAN+U single point, 6 runs (spin-polarised): from 26 s (26 atoms, 32 k-points) to 7.2 min (103 atoms, 3×3×3 k-mesh) on 16 vCPUs (AMD EPYC), summing to 25 min.", "Together these used 32 vCPU-hours.", "Its runs, timed or not, include those on the perfect crystal, but not any shared ones behind its element's energy."]}}